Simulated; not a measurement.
{"material": "AuAl₂ on Si(001)", "family": "metallic compounds on silicon and germanium", "design": {"semiconductor": "Si", "face": "(001)", "contact": "AuAl2"}, "name": "AuAl₂ on Si(001)", "semiconductor": "Si", "semiconductor_face": "(001)", "contact": "AuAl2", "contact_structure": "fluorite type", "contact_space_group": "Fm-3m", "spin": "none, so any magnetic order is left out", "terminating_element": null, "segregated_element": null, "method": "Periodic cells of alternating semiconductor and contact, each with two interfaces and its own orientation of the contact, which takes the strain. The learned potential PET-MAD chose each cell's endings and arrangement. Our DFT code then relaxed all but the semiconductor's middle in r²SCAN (PAW, 480 eV). A barrier joins r²SCAN's Fermi level to the bulk's HSE06 band edges through the electrostatic potential in that middle, with spin–orbit coupling in the valence edge. It and the interface energy are means of the cell's two interfaces. The interface energy is against the bulk semiconductor and the strained contact, whose strain energy is the learned potential's, at the chemical potentials given, which are in the middle of any range that is left free, and against the pure element for any added atoms. That with no reservoir has each cell at the potentials that favour it least, of those that the two crystals allow. A relaxation has settled once its forces are under 0.12 eV/Å and the next step promises under 0.03 eV, or once they are under 0.35 eV/Å and two steps have gained under 0.03 eV.", "check_against_measurements": {"summary": "This method failed its comparison with measurements on such contacts. Against published barriers of 12 compound contacts on Si and Ge, half of them sputtered nitrides and most with one reading, it was 0.30 eV off (root mean square). The difference between two contacts was 0.36 eV off, which is worse than the 0.26 eV of predicting none, and had the right sign in only 7 of 18 pairs that differ by 0.2 eV or more. Three of the nitrides, including the worst miss, had an amorphous layer at the interface, which the calculation lacks, but it fails without them too. SiGe and interface energies are unchecked. So these values are this method's, and aren't known to be a real contact's.", "properties": {}}, "notes": ["with one cell, the barrier is that of the arrangement found, and another search could give a different one", "every interface is clean and at 0 K; the search lets the outer 3 to 4 Å of each crystal mix, which for a reactive metal can take up most or all of the contact, as that may be only 11 Å thick", "the search is short and can miss the lowest arrangement, and the barriers have no image lowering or band bending", "the k-mesh is shifted to leave out the zone's centre, so states at a band's very edge aren't sampled; a negative barrier means that the Fermi level lies in the band, and its size is rough", "VASP supplied the band edges' small steps from the k-mesh to the true extrema, and the spin–orbit shift"], "electron_barrier_eV": 0.75, "hole_barrier_eV": 0.36, "hse06_band_gap_eV": 1.12, "interface_energy_J_per_m2": 1.16, "interface_energy_with_no_reservoir_J_per_m2": 1.48, "values_are": "means over the cells", "cells_without_a_result": 0, "barrier_standard_error_eV": 0.14, "barrier_standard_error_is": "from the 0.14 eV by which such a contact's cells usually scatter", "chemical_potentials_against_the_elements_eV": {"Si": 0.0, "Au": -0.73, "Al": -0.36}, "cells": [{"contact_face": "(100)", "contact_strains_percent": [1.2, 1.2], "area_angstrom2": 74.0, "formula": "Al32Au20Si80", "electron_barrier_eV": 0.75, "hole_barrier_eV": 0.36, "interface_energy_J_per_m2": 1.16, "k_mesh": [4, 4, 1], "largest_force_eV_per_angstrom": 0.031, "relaxation_settled": true, "thickest_mixed_layer_angstrom": 0.0, "contact_atoms": 52, "contact_atoms_over_3.6_angstrom_from_the_semiconductors": 28, "structure_from_the_learned_potential": {"lattice_angstrom": [[3.846, 7.693, 0.0], [-7.693, 3.846, 0.0], [-0.003, 1.905, 34.687]], "species": ["Au", "Au", "Au", "Au", "Al", "Al", "Al", "Al", "Al", "Al", "Al", "Al", "Au", "Au", "Au", "Au", "Si", "Si", "Si", "Si", "Si", "Si", "Si", "Si", "Si", "Si", "Si", "Si", "Si", "Si", "Si", "Si", "Si", "Si", "Si", "Si", "Si", "Si", "Si", "Si", "Si", "Si", "Si", "Si", "Si", "Si", "Si", "Si", "Si", "Si", "Si", "Si", "Si", "Si", "Si", "Si", "Si", "Si", "Si", "Si", "Si", "Si", "Si", "Si", "Si", "Si", "Si", "Si", "Si", "Si", "Si", "Si", "Si", "Si", "Si", "Si", "Si", "Si", "Si", "Si", "Si", "Si", "Si", "Si", "Si", "Si", "Si", "Si", "Si", "Si", "Si", "Si", "Si", "Si", "Si", "Si", "Au", "Au", "Au", "Au", "Al", "Al", "Al", "Al", "Al", "Al", "Al", "Al", "Au", "Au", "Au", "Au", "Al", "Al", "Al", "Al", "Al", "Al", "Al", "Al", "Au", "Au", "Au", "Au", "Al", "Al", "Al", "Al", "Al", "Al", "Al", "Al"], "cartesian_positions_angstrom": [[0.005, 5.78, -14.466], [-1.914, 1.931, -14.457], [-3.841, 7.703, -14.376], [-5.762, 3.854, -14.074], [-1.25, 3.944, -13.041], [1.263, 7.613, -13.042], [2.084, 5.052, -12.941], [-2.079, 6.503, -12.941], [-3.89, 2.472, -12.884], [0.054, 1.385, -12.879], [-4.992, 6.086, -12.711], [-2.689, 9.317, -12.708], [-3.293, 4.515, -11.555], [3.3, 7.034, -11.549], [0.669, 3.577, -11.484], [-0.656, 7.978, -11.485], [0.001, 5.777, -10.35], [-3.791, 2.343, -10.217], [-0.046, 1.521, -10.213], [-3.768, 8.94, -10.08], [-3.917, 6.452, -10.081], [1.903, 5.746, -8.903], [-1.897, 5.804, -8.899], [-1.85, 9.613, -8.858], [-1.92, 1.929, -8.876], [-5.835, 5.783, -8.854], [1.933, 7.681, -7.523], [-1.929, 3.868, -7.52], [-5.767, 3.851, -7.488], [1.844, 3.854, -7.472], [-1.838, 7.696, -7.472], [0.049, 7.684, -6.103], [-3.842, 3.841, -6.132], [-3.844, 7.694, -6.16], [-7.694, 3.852, -6.133], [-0.044, 3.856, -6.104], [0.0, 9.616, -4.76], [-3.846, 5.77, -4.76], [-3.846, 9.616, -4.76], [0.0, 1.923, -4.76], [0.0, 5.77, -4.76], [1.923, 5.77, -3.4], [-1.923, 1.923, -3.4], [-1.923, 5.77, -3.4], [-1.923, 9.616, -3.4], [-5.77, 5.77, -3.4], [1.923, 7.693, -2.04], [-1.923, 3.846, -2.04], [-1.923, 7.693, -2.04], [-5.77, 3.846, -2.04], [-5.77, 7.693, -2.04], [-3.846, 7.693, -0.68], [-7.693, 3.846, -0.68], [0.0, 3.846, -0.68], [0.0, 7.693, -0.68], [-3.846, 3.846, -0.68], [-3.846, 9.616, 0.68], [0.0, 1.923, 0.68], [0.0, 5.77, 0.68], [0.0, 9.616, 0.68], [-3.846, 5.77, 0.68], [-1.923, 5.77, 2.04], [-1.923, 9.616, 2.04], [-5.77, 5.77, 2.04], [1.923, 5.77, 2.04], [-1.923, 1.923, 2.04], [-1.923, 7.693, 3.4], [-5.77, 3.846, 3.4], [-5.77, 7.693, 3.4], [1.923, 7.693, 3.4], [-1.923, 3.846, 3.4], [0.0, 3.846, 4.76], [0.0, 7.693, 4.76], [-3.846, 3.846, 4.76], [-3.846, 7.693, 4.76], [-3.846, 11.539, 4.76], [-0.048, 5.779, 6.103], [0.045, 9.605, 6.103], [-3.844, 5.763, 6.133], [-3.848, 9.616, 6.16], [-0.006, 1.928, 6.133], [-1.842, 9.61, 7.474], [1.838, 5.77, 7.472], [-5.772, 5.766, 7.487], [-1.932, 5.782, 7.521], [-1.919, 1.904, 7.522], [1.853, 3.851, 8.853], [-1.926, 3.843, 8.874], [-5.704, 3.834, 8.857], [-1.904, 7.716, 8.9], [1.898, 7.66, 8.902], [-3.924, 8.366, 10.077], [-3.775, 10.853, 10.077], [-0.053, 3.43, 10.21], [-3.798, 4.26, 10.211], [-0.005, 7.691, 10.347], [-0.658, 9.894, 11.482], [0.66, 5.489, 11.481], [-0.557, 1.255, 11.549], [-3.297, 6.431, 11.551], [-6.542, 3.538, 12.703], [-5.001, 7.996, 12.707], [0.049, 3.297, 12.878], [-3.894, 4.386, 12.879], [-2.081, 8.416, 12.934], [2.079, 6.964, 12.933], [-2.592, 1.833, 13.043], [-1.257, 5.858, 13.041], [-5.767, 5.765, 14.076], [-3.846, 9.614, 14.371], [-1.921, 3.844, 14.456], [-0.0, 7.69, 14.464], [-2.889, 1.927, 15.925], [-6.714, 3.888, 15.769], [-0.953, 5.757, 15.926], [-4.822, 7.645, 15.768], [-1.951, 8.68, 15.889], [1.946, 6.7, 15.888], [-3.909, 4.857, 15.821], [0.063, 2.83, 15.821], [1.0, 4.728, 17.344], [-2.936, 6.737, 17.344], [-0.906, 0.944, 17.343], [-4.841, 2.955, 17.344], [1.951, 6.698, 18.796], [-1.946, 8.676, 18.794], [0.068, 2.827, 18.864], [-3.905, 4.853, 18.864], [-0.956, 5.753, 18.76], [-4.824, 7.641, 18.915], [-2.892, 1.924, 18.759], [-6.715, 3.883, 18.915]]}, "structure_relaxed_in_r2scan": {"lattice_angstrom": [[3.846, 7.693, 0.0], [-7.693, 3.846, 0.0], [-0.008, 1.91, 34.706]], "species": ["Au", "Au", "Au", "Au", "Al", "Al", "Al", "Al", "Al", "Al", "Al", "Al", "Au", "Au", "Au", "Au", "Si", "Si", "Si", "Si", "Si", "Si", "Si", "Si", "Si", "Si", "Si", "Si", "Si", "Si", "Si", "Si", "Si", "Si", "Si", "Si", "Si", "Si", "Si", "Si", "Si", "Si", "Si", "Si", "Si", "Si", "Si", "Si", "Si", "Si", "Si", "Si", "Si", "Si", "Si", "Si", "Si", "Si", "Si", "Si", "Si", "Si", "Si", "Si", "Si", "Si", "Si", "Si", "Si", "Si", "Si", "Si", "Si", "Si", "Si", "Si", "Si", "Si", "Si", "Si", "Si", "Si", "Si", "Si", "Si", "Si", "Si", "Si", "Si", "Si", "Si", "Si", "Si", "Si", "Si", "Si", "Au", "Au", "Au", "Au", "Al", "Al", "Al", "Al", "Al", "Al", "Al", "Al", "Au", "Au", "Au", "Au", "Al", "Al", "Al", "Al", "Al", "Al", "Al", "Al", "Au", "Au", "Au", "Au", "Al", "Al", "Al", "Al", "Al", "Al", "Al", "Al"], "cartesian_positions_angstrom": [[0.006, 5.778, -14.486], [-1.916, 1.93, -14.426], [-3.841, 7.699, -14.39], [-5.763, 3.852, -14.129], [-1.259, 3.952, -13.046], [1.274, 7.6, -13.046], [2.074, 5.034, -12.941], [-2.065, 6.515, -12.941], [-3.905, 2.516, -12.867], [0.07, 1.339, -12.865], [-4.984, 6.065, -12.738], [-2.697, 9.332, -12.738], [-3.278, 4.552, -11.527], [3.289, 6.994, -11.527], [0.635, 3.554, -11.492], [-0.622, 7.993, -11.493], [0.004, 5.773, -10.337], [-3.797, 2.349, -10.208], [-0.04, 1.504, -10.207], [-3.774, 8.934, -10.04], [-3.912, 6.458, -10.041], [1.894, 5.734, -8.874], [-1.888, 5.81, -8.876], [-1.857, 9.613, -8.834], [-1.919, 1.925, -8.879], [-5.828, 5.778, -8.833], [1.928, 7.679, -7.518], [-1.924, 3.864, -7.518], [-5.767, 3.848, -7.476], [1.837, 3.846, -7.454], [-1.832, 7.697, -7.455], [0.051, 7.683, -6.094], [-3.836, 3.838, -6.13], [-3.844, 7.693, -6.16], [-7.7, 3.855, -6.13], [-0.047, 3.857, -6.094], [0.0, 9.616, -4.76], [-3.846, 5.77, -4.76], [-3.846, 9.616, -4.76], [0.0, 1.923, -4.76], [0.0, 5.77, -4.76], [1.923, 5.77, -3.4], [-1.923, 1.923, -3.4], [-1.923, 5.77, -3.4], [-1.923, 9.616, -3.4], [-5.77, 5.77, -3.4], [1.923, 7.693, -2.04], [-1.923, 3.846, -2.04], [-1.923, 7.693, -2.04], [-5.77, 3.846, -2.04], [-5.77, 7.693, -2.04], [-3.846, 7.693, -0.68], [-7.693, 3.846, -0.68], [0.0, 3.846, -0.68], [0.0, 7.693, -0.68], [-3.846, 3.846, -0.68], [-3.846, 9.616, 0.68], [0.0, 1.923, 0.68], [0.0, 5.77, 0.68], [0.0, 9.616, 0.68], [-3.846, 5.77, 0.68], [-1.923, 5.77, 2.04], [-1.923, 9.616, 2.04], [-5.77, 5.77, 2.04], [1.923, 5.77, 2.04], [-1.923, 1.923, 2.04], [-1.923, 7.693, 3.4], [-5.77, 3.846, 3.4], [-5.77, 7.693, 3.4], [1.923, 7.693, 3.4], [-1.923, 3.846, 3.4], [0.0, 3.846, 4.76], [0.0, 7.693, 4.76], [-3.846, 3.846, 4.76], [-3.846, 7.693, 4.76], [-3.846, 11.539, 4.76], [-0.051, 5.78, 6.092], [0.047, 9.605, 6.092], [-3.84, 5.761, 6.129], [-3.848, 9.616, 6.158], [-0.011, 1.932, 6.129], [-1.837, 9.617, 7.452], [1.832, 5.765, 7.452], [-5.772, 5.768, 7.473], [-1.928, 5.783, 7.514], [-1.923, 1.905, 7.515], [1.857, 3.849, 8.83], [-1.928, 3.844, 8.875], [-5.712, 3.839, 8.83], [-1.894, 7.729, 8.871], [1.888, 7.653, 8.872], [-3.92, 8.374, 10.036], [-3.78, 10.85, 10.036], [-0.049, 3.421, 10.202], [-3.806, 4.268, 10.203], [-0.004, 7.69, 10.333], [-0.632, 9.91, 11.486], [0.626, 5.47, 11.487], [-0.568, 1.218, 11.52], [-3.286, 6.469, 11.522], [-6.553, 3.554, 12.731], [-4.994, 7.979, 12.731], [0.061, 3.254, 12.859], [-3.914, 4.432, 12.86], [-2.072, 8.43, 12.935], [2.067, 6.949, 12.935], [-2.584, 1.82, 13.04], [-1.27, 5.865, 13.04], [-5.772, 5.766, 14.122], [-3.849, 9.612, 14.383], [-1.926, 3.842, 14.419], [-0.002, 7.688, 14.479], [-2.881, 1.943, 15.931], [-6.715, 3.897, 15.799], [-0.968, 5.74, 15.931], [-4.828, 7.633, 15.798], [-1.946, 8.69, 15.898], [1.94, 6.686, 15.898], [-3.9, 4.86, 15.817], [0.048, 2.823, 15.817], [0.976, 4.717, 17.35], [-2.925, 6.739, 17.349], [-0.925, 0.943, 17.35], [-4.826, 2.964, 17.349], [1.942, 6.685, 18.801], [-1.945, 8.69, 18.801], [0.05, 2.822, 18.882], [-3.898, 4.858, 18.881], [-0.969, 5.74, 18.768], [-4.828, 7.631, 18.9], [-2.882, 1.943, 18.768], [-6.715, 3.895, 18.9]]}}], "notes_on_the_results": {"notes": ["the search could add or remove atoms at the chemical potentials given, as if from a reservoir, and the interface energy includes what that gained; had the two crystals been their only source, with pure elements left over, the same cells would give 1.48 J/m², or less if those elements reacted in turn"]}, "run_times": ["structure search with the learned potential PET-MAD (132 atoms): 738 s on 16 vCPUs (AMD EPYC).", "r²SCAN relaxation in our DFT code (132 atoms): 86 s on 16 vCPUs (AMD EPYC).", "r²SCAN single point in our DFT code (132 atoms): 262 s on 16 vCPUs (AMD EPYC)."]}